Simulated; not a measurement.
{"formula": "YZrZn2", "space_group": "P4/mmm", "property": "magnetic ground state among collinear orders", "method": {"name": "r²SCAN", "program": "dft", "known_error": "On metals with no moment on V to Ni or in an f shell in our tests, it told rightly whether a magnet has a net moment or is an antiferromagnet in 4 of 7, gave moments to 7 of 18 that have no magnetic order, and made weak magnets' moments several times too large. Its competing phases and elements may have used any of our builds. Put on one zero, their energies agreed within 0.13 meV per atom in nine of ten, but about one magnetic run in fifty ended in another state."}, "notes": ["The moments are spins alone, and a site's is that within a sphere whose radius is about 0.4 of its atom's shortest bond.", "r²SCAN can give a metal moments that are too large, or that the real one lacks, and can choose the wrong order."], "caution": "Some of these results are doubtful; see the notes after them.", "structure": {"cell": {"a": 4.888, "c": 3.412}, "sites": [["Y", "1a", 0, 0, 0], ["Zr", "1c", 0.5, 0.5, 0], ["Zn", "2e", 0, 0.5, 0.5]], "relaxed_in": "r²SCAN", "starting_structure": "a calculated one from the Alexandria database"}, "values": {"magnetic_order": "antiferromagnetic", "kind_of_order_is_decided_in_this_method": true, "net_moment_μB_per_formula_unit": 0.0, "site_moments_μB": {"Zr": [0.51, -0.51]}, "list_of_orders": [{"order": "the ground state's order (spins opposed in none of the Zr–Zr pairs at 3.39 Å and all at 4.89 Å)", "energy_meV_per_magnetic_atom": -16.4}, {"order": "spins opposed in all of the Zr–Zr pairs at 3.39 Å and none at 4.89 Å (0.3 μB on Zr)", "energy_meV_per_magnetic_atom": -4.4}, {"order": "parallel spins (0.3 μB on Zr)", "energy_meV_per_magnetic_atom": 0}, {"order": "spins opposed in none of the Zr–Zr pairs at 3.39 Å and half at 4.89 Å (0.3 μB on Zr)", "energy_meV_per_magnetic_atom": 4.4}]}, "ground_state": {"method": "r²SCAN", "program": "dft", "energy_above_hull_meV_per_atom": 67}, "notes_on_the_results": {"notes": ["By their coarse meshes of k-points, the list's energies can be several meV off.", "Spins are parallel out to 3.41 Å, and opposed in all of the Zr–Zr pairs at 4.89 Å and in all at 5.96 Å. The spins form alternating (110) layers, 3.5 Å apart.", "This is the lowest state found from eight collinear starts. The list's distances and energies, per Zr, are from rougher runs with fewer k-points, on the structure relaxed from parallel spins. With the two compared states relaxed and with the full k-points, this state lies 12.5 meV per Zr below parallel spins. The list leaves out further states, from +6.4 up."]}}